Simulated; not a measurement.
{"film": "amorphous Ga₂O₃", "defect": "none", "method": "Plane-wave PAW DFT in VASP 6.6.1, with the potentials In_d, Ga_d_GW, Zn, O and H, at 450 eV, in a periodic amorphous cell of about 72 metal atoms, made self-consistent at the one k-point (¼, ¼, ¼). Each run begins with a rough one in PBEsol, which in a charged cell gives a BRMIX warning, as it starts from neutral atoms. Every run is a single point at a structure that r²SCAN relaxed in our DFT code, in a cell that a learned potential had quenched. The O K edge is the absorption of X-rays by one O's 1s electron, in the dipole approximation, as the mean of three polarisations. The cell is made self-consistent, without spin, with a whole 1s electron or half of one taken from that O and from the cell, in the meta-GGA r²SCAN or LAK. With that density held, the empty levels are found at four special k-points. A line's energy is its level, plus the cost in total energy of the whole hole in the same functional, plus one constant for each method, which puts crystalline ZnO's highest peak at 537.6 eV, the median of seven published spectra, which span 1.1 eV. Lines are Gaussians, 1 eV wide at half height, and there are no vibrations or excitations of a second electron. Everything is for 528 to 548 eV. The edge is where the cross-section first reaches 0.25 Mb, the mean energy is weighted by it, and a peak is a maximum that stands out by 3% of the highest. An initial-state shift is the depth of r²SCAN's 1s level with no hole, less the mean in the perfect cell. The O were drawn at random. In, Ga and Zn count as bonded to O within 2.65, 2.35 and 2.5 Å, and to H within 2.45, 2.2 and 2.25, and H to O within 1.3.", "film's_making": "The film is modelled by 8 cubic, periodic and stoichiometric cells of 180 atoms, with no surface and no hydrogen of their own. A learned potential cooled each from a melt, at 10 K/ps from 1,900 to 700 K, at no pressure. r²SCAN relaxed the cells to zero pressure, though a cube keeps a shear stress of about 1 GPa, and aged them: it put a vacancy (neutral, and +2) or a proton at each O, or a hydride beside each metal atom, relaxed, undid that and relaxed again, and kept any form that was over 0.04 eV lower with no O–O or metal–metal bond. A wider search can still find lower ones. A sputtered or ALD film isn't made so, and its structure may differ.", "known_errors": "At three sites in r²SCAN with a whole hole, a 3×3×3 mesh in place of the four k-points changed the cross-section by 1% on average, and moved the edge and peaks by at most 0.1 eV, though a faint peak can come or go. No larger cell was tried, and no second code has repeated a spectrum.", "lab_check": "Six measured peaks of crystalline β-Ga₂O₃, In₂O₃ and Mg(OH)₂ were compared with our nearest ones. On the scale that we had fixed beforehand, from the highest peaks of ZnO and MgO, r²SCAN's with a whole hole were 1.0 eV off on average, or 30% of the peaks' spacing, which misses our bar of 15%. That matched different peaks of MgO, so after seeing the spectra we set the scale here on ZnO alone. On it the miss is 0.5 eV (15%) with a whole hole in either functional, which is no fresh test. Half a hole does as well on the oxides, but gives no separate first peak in the hydroxide. The heights weren't checked, and we found no measured spectrum of a film like these or of a defect.", "series": "O K edges: perfect cells of amorphous Ga₂O₃", "cell": {"name": "cell 4", "atoms": "Ga72 O108", "side_Å": 12.82, "film's_density_g/cm³": 5.26}, "atoms": [{"O": "atom 134", "neighbours_(and_how_many_O_each_metal_has)": "Ga at 1.88 Å (5 O), Ga at 1.92 Å (5 O), Ga at 1.96 Å (5 O)", "initial-state_shift_in_r²SCAN_eV": -0.42, "cross-section_in_Mb_at_every_0.5_eV_from_528_eV": {"r²SCAN, whole hole": "0.00 0.00 0.00 0.00 0.00 0.00 0.01 0.04 0.13 0.34 0.66 0.97 1.17 1.08 0.84 0.71 0.64 0.62 0.62 0.58 0.53 0.51 0.52 0.64 0.77 0.82 0.81 0.74 0.66 0.63 0.59 0.54 0.49 0.39 0.28 0.24 0.26 0.31 0.34 0.38 0.42"}, "peaks_in_eV_(and_Mb)": {"r²SCAN, whole hole": "534.1 (1.18), 540.6 (0.82)", "r²SCAN, half a hole": "534.3 (1.26), 536.7 (0.76), 540.7 (0.96)", "LAK, whole hole": "534.1 (1.13), 540.5 (0.77)"}, "edge_eV": {"r²SCAN, whole hole": 532.33, "r²SCAN, half a hole": 532.5, "LAK, whole hole": 532.23}, "mean_energy_eV": {"r²SCAN, whole hole": 538.95, "r²SCAN, half a hole": 539.36, "LAK, whole hole": 538.92}}, {"O": "atom 90", "neighbours_(and_how_many_O_each_metal_has)": "Ga at 1.83 Å (4 O), Ga at 1.88 Å (4 O), Ga at 2.01 Å (5 O)", "initial-state_shift_in_r²SCAN_eV": 0.38, "cross-section_in_Mb_at_every_0.5_eV_from_528_eV": {"r²SCAN, whole hole": "0.00 0.00 0.00 0.00 0.00 0.00 0.00 0.01 0.04 0.13 0.37 0.81 1.32 1.52 1.20 0.86 0.76 0.71 0.64 0.57 0.69 0.85 0.78 0.67 0.61 0.53 0.54 0.58 0.52 0.45 0.41 0.41 0.40 0.40 0.38 0.33 0.30 0.28 0.28 0.28 0.28"}, "peaks_in_eV_(and_Mb)": {"r²SCAN, whole hole": "534.4 (1.52), 538.6 (0.85), 541.4 (0.58)", "r²SCAN, half a hole": "534.9 (1.28), 538.5 (1.05), 541.1 (0.79)", "LAK, whole hole": "534.4 (1.50), 538.6 (0.82), 541.5 (0.54)"}, "edge_eV": {"r²SCAN, whole hole": 532.81, "r²SCAN, half a hole": 532.91, "LAK, whole hole": 532.77}, "mean_energy_eV": {"r²SCAN, whole hole": 538.65, "r²SCAN, half a hole": 539.11, "LAK, whole hole": 538.59}}, {"O": "atom 141", "neighbours_(and_how_many_O_each_metal_has)": "Ga at 1.84 Å (4 O), Ga at 1.84 Å (4 O), Ga at 2.00 Å (5 O)", "initial-state_shift_in_r²SCAN_eV": 0.03, "cross-section_in_Mb_at_every_0.5_eV_from_528_eV": {"r²SCAN, whole hole": "0.00 0.00 0.00 0.00 0.00 0.00 0.00 0.01 0.04 0.14 0.35 0.65 0.93 1.04 0.94 0.88 0.88 0.87 0.87 0.79 0.72 0.76 0.85 0.89 0.81 0.70 0.61 0.59 0.58 0.52 0.46 0.43 0.37 0.31 0.31 0.32 0.31 0.28 0.28 0.28 0.30"}, "peaks_in_eV_(and_Mb)": {"r²SCAN, whole hole": "534.4 (1.04), 539.4 (0.89)", "r²SCAN, half a hole": "535.0 (0.97), 536.9 (0.93), 539.6 (1.07)", "LAK, whole hole": "534.3 (0.98), 536.0 (0.98), 539.3 (0.86)"}, "edge_eV": {"r²SCAN, whole hole": 532.81, "r²SCAN, half a hole": 532.96, "LAK, whole hole": 532.74}, "mean_energy_eV": {"r²SCAN, whole hole": 538.91, "r²SCAN, half a hole": 539.44, "LAK, whole hole": 538.87}}, {"O": "atom 162", "neighbours_(and_how_many_O_each_metal_has)": "Ga at 1.86 Å (4 O), Ga at 1.87 Å (5 O), Ga at 1.93 Å (5 O)", "initial-state_shift_in_r²SCAN_eV": 0.1, "cross-section_in_Mb_at_every_0.5_eV_from_528_eV": {"r²SCAN, whole hole": "0.00 0.00 0.00 0.00 0.00 0.00 0.00 0.01 0.05 0.14 0.37 0.76 1.36 1.59 1.11 0.69 0.56 0.60 0.68 0.64 0.59 0.60 0.64 0.73 0.74 0.74 0.79 0.73 0.59 0.51 0.48 0.44 0.41 0.41 0.41 0.40 0.35 0.30 0.26 0.25 0.27"}, "peaks_in_eV_(and_Mb)": {"r²SCAN, whole hole": "534.4 (1.62), 537.1 (0.68), 541.0 (0.79)", "r²SCAN, half a hole": "534.7 (1.42), 541.0 (1.07)", "LAK, whole hole": "534.3 (1.58), 537.1 (0.65), 541.1 (0.77)"}, "edge_eV": {"r²SCAN, whole hole": 532.79, "r²SCAN, half a hole": 532.97, "LAK, whole hole": 532.75}, "mean_energy_eV": {"r²SCAN, whole hole": 538.89, "r²SCAN, half a hole": 539.35, "LAK, whole hole": 538.85}}, {"O": "atom 110", "neighbours_(and_how_many_O_each_metal_has)": "Ga at 1.94 Å (5 O), Ga at 2.01 Å (5 O), Ga at 2.04 Å (6 O), Ga at 2.04 Å (5 O)", "initial-state_shift_in_r²SCAN_eV": -0.11, "cross-section_in_Mb_at_every_0.5_eV_from_528_eV": {"r²SCAN, whole hole": "0.00 0.00 0.00 0.00 0.00 0.00 0.00 0.02 0.06 0.17 0.43 0.79 1.09 1.24 1.06 0.67 0.45 0.41 0.44 0.51 0.60 0.67 0.83 0.91 1.00 1.21 1.27 1.24 1.04 0.70 0.51 0.43 0.33 0.26 0.24 0.25 0.24 0.22 0.22 0.23 0.22"}, "peaks_in_eV_(and_Mb)": {"r²SCAN, whole hole": "534.5 (1.24), 541.0 (1.27)", "r²SCAN, half a hole": "534.6 (1.24), 541.6 (1.71)", "LAK, whole hole": "534.5 (1.16), 541.4 (1.21)"}, "edge_eV": {"r²SCAN, whole hole": 532.68, "r²SCAN, half a hole": 532.68, "LAK, whole hole": 532.6}, "mean_energy_eV": {"r²SCAN, whole hole": 539.07, "r²SCAN, half a hole": 539.6, "LAK, whole hole": 539.09}}, {"O": "atom 75", "neighbours_(and_how_many_O_each_metal_has)": "Ga at 1.87 Å (4 O), Ga at 1.89 Å (5 O), Ga at 2.07 Å (6 O), Ga at 2.32 Å (5 O)", "initial-state_shift_in_r²SCAN_eV": 0.08, "cross-section_in_Mb_at_every_0.5_eV_from_528_eV": {"r²SCAN, whole hole": "0.00 0.00 0.00 0.00 0.00 0.00 0.00 0.01 0.04 0.14 0.38 0.80 1.18 1.29 1.13 0.82 0.58 0.55 0.67 0.80 0.80 0.68 0.64 0.67 0.76 0.86 0.83 0.73 0.59 0.51 0.47 0.41 0.39 0.37 0.34 0.33 0.31 0.29 0.28 0.31 0.34"}, "peaks_in_eV_(and_Mb)": {"r²SCAN, whole hole": "534.4 (1.30), 537.7 (0.82), 540.5 (0.87)", "r²SCAN, half a hole": "534.7 (1.35), 537.8 (0.85), 540.6 (1.05)", "LAK, whole hole": "534.4 (1.24), 537.6 (0.75), 540.6 (0.83)"}, "edge_eV": {"r²SCAN, whole hole": 532.77, "r²SCAN, half a hole": 532.83, "LAK, whole hole": 532.72}, "mean_energy_eV": {"r²SCAN, whole hole": 538.91, "r²SCAN, half a hole": 539.33, "LAK, whole hole": 538.89}}, {"O": "atom 130", "neighbours_(and_how_many_O_each_metal_has)": "Ga at 1.84 Å (4 O), Ga at 1.87 Å (4 O), Ga at 2.01 Å (5 O)", "initial-state_shift_in_r²SCAN_eV": 0.14, "cross-section_in_Mb_at_every_0.5_eV_from_528_eV": {"r²SCAN, whole hole": "0.00 0.00 0.00 0.00 0.00 0.00 0.00 0.01 0.05 0.16 0.46 0.90 1.18 1.15 0.99 0.91 0.77 0.66 0.61 0.60 0.63 0.66 0.73 0.71 0.67 0.65 0.63 0.58 0.55 0.47 0.42 0.43 0.45 0.46 0.45 0.48 0.51 0.49 0.44 0.41 0.40"}, "peaks_in_eV_(and_Mb)": {"r²SCAN, whole hole": "534.2 (1.21), 539.1 (0.74), 546.0 (0.51)", "r²SCAN, half a hole": "535.5 (1.19), 539.0 (0.84), 541.6 (0.81), 545.9 (0.61)", "LAK, whole hole": "534.2 (1.15), 539.1 (0.71), 546.0 (0.50)"}, "edge_eV": {"r²SCAN, whole hole": 532.71, "r²SCAN, half a hole": 532.73, "LAK, whole hole": 532.65}, "mean_energy_eV": {"r²SCAN, whole hole": 539.2, "r²SCAN, half a hole": 539.61, "LAK, whole hole": 539.2}}, {"O": "atom 154", "neighbours_(and_how_many_O_each_metal_has)": "Ga at 1.88 Å (5 O), Ga at 1.89 Å (5 O), Ga at 1.91 Å (5 O)", "initial-state_shift_in_r²SCAN_eV": -0.03, "cross-section_in_Mb_at_every_0.5_eV_from_528_eV": {"r²SCAN, whole hole": "0.00 0.00 0.00 0.00 0.00 0.00 0.00 0.00 0.02 0.07 0.18 0.42 0.84 1.16 1.15 0.91 0.78 0.91 1.01 1.02 1.05 1.08 1.02 0.91 0.77 0.57 0.46 0.40 0.35 0.34 0.35 0.36 0.36 0.37 0.36 0.32 0.26 0.24 0.25 0.26 0.28"}, "peaks_in_eV_(and_Mb)": {"r²SCAN, whole hole": "534.7 (1.20), 538.5 (1.08)", "r²SCAN, half a hole": "535.1 (1.01), 538.2 (1.24), 543.7 (0.52)", "LAK, whole hole": "534.7 (1.18), 538.5 (1.06), 544.6 (0.38)"}, "edge_eV": {"r²SCAN, whole hole": 533.18, "r²SCAN, half a hole": 533.28, "LAK, whole hole": 533.17}, "mean_energy_eV": {"r²SCAN, whole hole": 538.76, "r²SCAN, half a hole": 539.33, "LAK, whole hole": 538.74}}], "mean_spectrum_of_those_atoms": {"cross-section_in_Mb_at_every_0.5_eV_from_528_eV": {"r²SCAN, whole hole": "0.00 0.00 0.00 0.00 0.00 0.00 0.00 0.01 0.05 0.16 0.40 0.76 1.13 1.26 1.05 0.81 0.68 0.67 0.69 0.69 0.70 0.73 0.75 0.77 0.77 0.76 0.74 0.70 0.61 0.52 0.46 0.43 0.40 0.37 0.35 0.33 0.32 0.30 0.29 0.30 0.31", "r²SCAN, half a hole": "0.00 0.00 0.00 0.00 0.00 0.00 0.01 0.02 0.07 0.16 0.31 0.54 0.87 1.12 1.14 0.97 0.80 0.76 0.77 0.78 0.80 0.84 0.86 0.88 0.91 0.93 0.95 0.93 0.85 0.73 0.63 0.57 0.52 0.48 0.44 0.42 0.38 0.36 0.35 0.35 0.36", "LAK, whole hole": "0.00 0.00 0.00 0.00 0.00 0.00 0.00 0.02 0.07 0.18 0.42 0.76 1.11 1.21 1.02 0.79 0.68 0.66 0.66 0.65 0.66 0.69 0.73 0.73 0.72 0.72 0.71 0.68 0.60 0.51 0.45 0.42 0.39 0.37 0.34 0.32 0.31 0.30 0.29 0.29 0.31"}, "peaks_in_eV_(and_Mb)": {"r²SCAN, whole hole": "534.4 (1.27), 539.8 (0.77)", "r²SCAN, half a hole": "534.8 (1.16), 541.0 (0.95)", "LAK, whole hole": "534.4 (1.22), 539.3 (0.73)"}, "edge_eV": {"r²SCAN, whole hole": 532.73, "r²SCAN, half a hole": 532.83, "LAK, whole hole": 532.67}, "mean_energy_eV": {"r²SCAN, whole hole": 538.92, "r²SCAN, half a hole": 539.39, "LAK, whole hole": 538.9}}, "run_times": ["r²SCAN ground state, with core levels and field gradients, in VASP (180 atoms): 483 s on 16 vCPUs (Intel Xeon).", "r²SCAN single point with a core hole, and its absorption at that density, in VASP, 8 runs (180 atoms): 1,428 to 2,743 s each on 16 vCPUs (AMD EPYC, Intel Xeon).", "r²SCAN single point with half a core hole, and its absorption at that density, in VASP, 8 runs (180 atoms): 1,317 to 2,743 s each on 16 vCPUs (AMD EPYC, Intel Xeon).", "LAK single point with a core hole, and its absorption at that density, in VASP, 8 runs (180 atoms): 1,229 to 2,983 s each on 16 vCPUs (AMD EPYC, Intel Xeon).", "LAK ground state, with core levels and field gradients, in VASP (180 atoms): 801 s on 16 vCPUs (AMD EPYC)."]}